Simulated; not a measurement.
{"formula": "Mg2ScNbN4", "space_group": "P2/m", "property": "effective masses", "method": {"name": "r²SCAN without spin–orbit coupling or phonons, as the bare bands' conductivity masses, averaged over each edge's carriers at 300 K", "program": "The DFT code and BoltzTraP2 26.3.1"}, "notes": ["A carrier's mass is the harmonic mean over directions.", "The distance to the next band is the least at one k-point, among the states within 0.1 eV of the edge."], "caution": "Some of these results are doubtful; see the notes after them.", "values": {"electron_mass_mₑ": 0.37, "electron_masses_by_direction_mₑ": {"along b": 0.24, "at 4° from [101]": 0.33, "at 4° from [10−1]": 1.1}, "electron_density_of_states_mass_mₑ": 0.41, "effective_density_of_conduction_states_at_300_K_per_cm3": 6.5e+18, "conduction_bottom_at": "Γ", "distance_to_the_next_conduction_band_eV": 1.87, "hole_mass_mₑ": 0.63, "hole_masses_by_direction_mₑ": {"along b": 0.42, "at 4° from c": 0.53, "at 4° from the normal to the bc plane": 1.9}, "hole_density_of_states_mass_mₑ": 0.92, "effective_density_of_valence_states_at_300_K_per_cm3": 2.2e+19, "valence_top_at": "Γ", "distance_to_the_next_valence_band_eV": 0.0}, "structure": {"cell": {"a": 5.357, "b": 3.126, "c": 5.408, "beta": 109.3}, "sites": [["Mg", "1a", 0, 0, 0], ["Mg", "1f", 0, 0.5, 0.5], ["Sc", "1e", 0.5, 0.5, 0], ["Nb", "1g", 0.5, 0, 0.5], ["N", "2m", 0.2645, 0, 0.7416], ["N", "2n", 0.2653, 0.5, 0.265]], "relaxed_in": "r²SCAN", "starting_structure": "a calculated one from the Alexandria database"}, "ground_state": {"method": "r²SCAN", "program": "dft", "energy_above_hull_meV_per_atom": 33, "magnetic_order": "none"}, "notes_on_the_results": {"notes": ["The gap of these bands, 0.53 eV, is well under HSE06's with spin–orbit coupling, 1.09, so a light band's mass is probably too light.", "The remaining notes are on the crystal's structure and ground state.", "At its size, the gap in r²SCAN is typically 20 to 40% too narrow, by our tests, and can be under half the real one."], "on_the_method": {"known_error": "These bands' gap is far from HSE06's, which our tests don't cover, and a light band's mass can then be off by a factor of two or more."}}, "run_times": {"this_property": ["r²SCAN single point with band energies, 2 runs (8 atoms, 250 k-points): 11 s (bands at 180 k-points) and 16 s (bands at 260 k-points) on 4 vCPUs (AMD EPYC).", "r²SCAN single point with band energies, 3 runs (8 atoms, 250 k-points): from 7 s (bands at 291 k-points) to 10 s (bands at 320 k-points) on 16 vCPUs (AMD EPYC), summing to 25 s.", "BoltzTraP2, band interpolation and Boltzmann transport (8 atoms, 4 bands, 703 irreducible k-points): 14 s on 4 vCPUs (AMD EPYC).", "Together these used 9.4 vCPU-minutes."]}}